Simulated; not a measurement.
{"material": "amorphous Si₃N₄", "defect": "interstitial Co", "method": "These results are calculated by density functional theory, in the hybrid HSE06 unless a key names another functional. The film is modelled by 6 periodic cells, with no surface, which were chosen from 32 for a low energy, a wide gap and few dangling bonds. First learned NEP potentials quenched them from the melt at about 20 K/ps and a chosen density, with springs against gas molecules, and the learned PET-MAD-S 1.6 annealed those. r²SCAN then aged each by keeping whichever of over 100 local disturbances lowered it, and r²SCAN+rVV10 relaxed it to zero stress. Plain r²SCAN then relaxed its atoms once more. Each site is a random hollow of a cell. The film only relaxes about the defect, and isn't melted or annealed with it, so an impurity that was there during growth may be bonded otherwise. The search can move the defect by a bond or more, and to another place at each charge. Our plane-wave PAW DFT code relaxed each charge at fixed volume and spin, first in r²SCAN (500 eV) from distorted starts and from the neighbouring charges' structures, and then in HSE06 (450 eV) from the best of those, at Γ. Spin–orbit coupling and zero-point motion are left out. Charged cells have Kumagai and Oba's correction, and vertical levels that of Gake et al., both in our own code, with the film's dielectric constants from perturbation theory in r²SCAN, at Γ in one to three of its cells.", "known_error": "In our tests, mostly on vacancies, H and main-group guests in oxides and nitrides, a site's thermodynamic level in HSE06 moved by 0.05 eV in VASP at the same structures (root mean square), by 0.2 in a cell four times as large, and by 0.2 with 60% more starts, which moved a mean of six sites by 0.1. Most hardly moved, and a few by 1 eV or more. Those starts moved HSE06's vertical levels by 0.4 eV, and formation energies in both HSE06 and r²SCAN by 0.2, apart from two sites in Si₃N₄. Where we compared them, HSE06's gaps of such cells lay from about 1.5 eV under measured ones (SiO₂ and AlN) to about 1 over (Nb₂O₅), so whether a level near an edge is in a real film's gap isn't settled.", "check_against_measurements": "We found no measured level of an identified defect in an amorphous nitride. In HSE06, eleven vertical levels in amorphous oxides were 0.9 eV from measured absorption, photoemission and detrapping energies (root mean square), which misses our bar of 0.6, though an absorption also has the attraction that these leave out. The error in a change was 1.2 eV, against 2.1 for predicting none. HSE06's thermodynamic levels in two silicate glasses failed against redox potentials in melts: under 80% of pairs were in order, and changes were worse than predicting none. A melt compensates each charge and these cells don't, and the errors follow the defect's charge, by about 1 eV for each unit.", "definitions": "A level is the Fermi level at which two relaxed charges are equal in energy, whatever barrier lies between them. A vertical level keeps the atoms of its first charge, and has no attraction between electron and hole. Each method's edges are its own highest filled and lowest empty levels of the same cell with nothing added. They can be tail states, and they and the film's own traps can lie on the miscoordinated atoms that a fast quench leaves. U is the level at which a charge gains an electron less that at which it loses one. It is given only at sites where every carrier is on or beside the defect, and the spin on the Co changes in both steps with no bond between anions made or broken, so its mean needn't be the difference of the mean levels. A carrier counts as spread if under about half of it lies in a sphere of 15 atoms' volume. So small a cell can't hold a shallow, hydrogen-like state. A state with no unpaired electron is spin-restricted. Each method has its own state of each charge, which is the lowest that it found, except that one with a spread carrier has to be 0.7 eV lower to count, and one with a carrier trapped elsewhere 0.5 eV. Charges that weren't tried can be lower, as the film itself can trap further carriers. A bond is any contact within 0.45 Å of the covalent radii's sum that no third atom bridges at over 80°. Formation energies have the Fermi level at the method's own valence edge, and exchange atoms with fcc Co. They leave out what the glass itself gained, where undoing the defect shows a gain. If the Co held all the change, its formal valence would be the charge. An atom's spin or share is that in its Voronoi cell.", "charges_tried": ["+3", "+2", "+1", "0"], "charges_left_out_as_too_large_for_the_cell": ["+4"], "site": "3 of 6", "place_angstrom": [1.94, 8.3, 7.74], "the_host_cells_atoms_by_number_of_bonds_in_r2scan": {"N": {"2": 2, "3": 58, "4": 4}, "Si": {"4": 46, "5": 2}}, "structure_before_relaxing_made_from_the_r2scan_host": {"lattice_angstrom": [[10.363, -0.041, -0.136], [-0.044, 10.863, -0.003], [-0.137, -0.004, 10.615]], "positions_angstrom": {"N1": [3.04, 2.51, 8.43], "N2": [-0.09, 9.05, 1.24], "N3": [1.96, 9.87, 6.26], "N4": [-0.07, 11.38, 4.75], "N5": [0.28, 3.41, 8.57], "N6": [6.81, 1.57, 6.49], "N7": [0.49, 6.35, 8.91], "N8": [5.92, 7.85, 3.99], "N9": [4.31, 0.57, 6.84], "N10": [3.05, 3.86, 4.14], "N11": [4.93, 1.54, 4.39], "N12": [10.06, 4.34, 0.41], "N13": [9.51, 6.53, 1.94], "N14": [2.11, 1.58, 4.83], "N15": [7.26, 5.48, 0.38], "N16": [8.99, 7.84, 4.51], "N17": [4.69, 0.67, 9.92], "N18": [4.78, 9.0, 10.05], "N19": [0.64, 0.8, 7.42], "N20": [9.69, 5.72, 6.24], "N21": [2.15, 7.24, 5.91], "N22": [6.83, 2.34, 9.8], "N23": [4.6, 6.34, 0.4], "N24": [0.63, 3.12, 2.92], "N25": [9.13, 1.8, 0.97], "N26": [2.05, 4.66, 6.71], "N27": [8.69, 7.51, 9.84], "N28": [7.23, 5.23, 6.66], "N29": [8.1, 3.93, 2.38], "N30": [4.66, 8.51, 6.81], "N31": [4.69, 3.41, 6.43], "N32": [3.4, 6.92, 8.5], "N33": [0.88, 5.75, 4.14], "N34": [4.54, 5.79, 5.53], "N35": [4.69, 3.61, 0.44], "N36": [1.81, 2.39, 0.62], "N37": [10.05, 8.76, 7.19], "N38": [7.55, 8.2, 1.79], "N39": [2.55, 10.18, 0.77], "N40": [6.65, 3.65, 4.76], "N41": [8.69, -0.62, 2.88], "N42": [6.31, 1.79, 1.8], "N43": [3.6, 1.41, 2.37], "N44": [8.1, 1.71, 3.92], "N45": [7.56, 7.81, 6.54], "N46": [8.73, 0.95, 8.56], "N47": [0.87, 8.62, 3.64], "N48": [9.04, 2.95, 6.47], "N49": [3.75, 7.38, 2.89], "N50": [0.96, 0.48, 2.42], "N51": [7.62, 5.99, 4.08], "N52": [3.59, 9.48, 4.52], "N53": [2.67, 10.45, 8.66], "N54": [5.63, 10.14, 2.57], "N55": [8.56, 5.0, 8.76], "N56": [6.17, 7.05, 8.76], "N57": [2.23, 7.42, 0.35], "N58": [7.39, 10.55, 0.2], "N59": [5.56, 5.2, 2.7], "N60": [2.22, 4.71, 9.71], "N61": [8.18, 10.38, 5.86], "N62": [0.71, 9.08, 9.41], "N63": [2.53, 4.99, 1.76], "N64": [6.62, 9.94, 8.14], "Si65": [9.86, 1.98, 7.73], "Si66": [3.51, 10.14, 10.1], "Si67": [7.54, 6.21, 9.46], "Si68": [3.42, 2.16, 3.93], "Si69": [7.61, 0.29, 7.33], "Si70": [-0.07, 7.1, 3.56], "Si71": [3.61, 1.02, 8.36], "Si72": [1.25, 0.56, 5.87], "Si73": [4.93, 6.43, 3.76], "Si74": [6.28, 8.32, 7.52], "Si75": [5.98, 10.22, 9.72], "Si76": [1.0, 5.84, 5.91], "Si77": [5.22, 0.94, 2.8], "Si78": [3.81, 9.92, 6.21], "Si79": [7.52, 7.58, 3.44], "Si80": [2.05, 8.69, 4.9], "Si81": [8.7, 0.21, 4.36], "Si82": [7.75, 2.52, 5.39], "Si83": [1.98, 3.71, 8.28], "Si84": [2.07, 6.41, 9.5], "Si85": [8.74, 4.54, 7.14], "Si86": [10.15, 4.77, 9.37], "Si87": [2.92, 3.82, 0.46], "Si88": [9.01, 7.86, 0.9], "Si89": [2.27, 0.89, 1.43], "Si90": [0.0, 9.91, 2.71], "Si91": [6.99, 4.6, 3.44], "Si92": [5.61, 5.08, 0.93], "Si93": [0.8, 1.6, 3.7], "Si94": [5.21, 1.77, 6.05], "Si95": [1.71, 4.5, 3.22], "Si96": [7.26, 9.9, 1.81], "Si97": [1.07, 9.98, 7.97], "Si98": [3.63, 7.11, 6.8], "Si99": [0.2, 2.86, 1.2], "Si100": [5.88, 4.57, 6.0], "Si101": [3.42, 4.32, 5.73], "Si102": [7.94, 2.22, 2.23], "Si103": [5.66, 2.2, 0.15], "Si104": [3.22, 6.58, 1.46], "Si105": [8.75, 5.05, 1.27], "Si106": [8.83, 8.81, 6.04], "Si107": [4.71, 7.31, 9.63], "Si108": [1.38, 8.93, 0.37], "Si109": [10.0, 7.84, 8.69], "Si110": [8.15, 6.4, 5.68], "Si111": [8.03, 1.26, 10.16], "Si112": [4.7, 8.87, 3.36], "Co113": [1.94, 8.3, 7.74]}}, "gap_in_hse06_ev": 4.19, "gap_in_r2scan_ev": 3.3, "levels": [{"charges": "+3/+2", "above_valence_edge_in_hse06_ev": 0.19, "below_conduction_edge_in_hse06_ev": 3.99, "above_valence_edge_in_r2scan_ev": -0.87, "notes_on_hse06": ["Here a carrier lies mainly on the film's atoms beyond the defect's first neighbours at charge +3, in a trap that the film has anyway or that the defect made."]}, {"charges": "+2/+1", "above_valence_edge_in_hse06_ev": 0.87, "below_conduction_edge_in_hse06_ev": 3.32, "above_valence_edge_in_r2scan_ev": 0.0}, {"charges": "+1/0", "above_valence_edge_in_hse06_ev": 2.1, "below_conduction_edge_in_hse06_ev": 2.09, "above_valence_edge_in_r2scan_ev": 1.44}], "vertical_levels": [{"from_charge": "+2", "to_charge": "+1", "above_valence_edge_in_hse06_ev": 1.88, "below_conduction_edge_in_hse06_ev": 2.3}, {"from_charge": "+1", "to_charge": "0", "above_valence_edge_in_hse06_ev": 2.84, "below_conduction_edge_in_hse06_ev": 1.35}, {"from_charge": "0", "to_charge": "+1", "above_valence_edge_in_hse06_ev": 1.33, "below_conduction_edge_in_hse06_ev": 2.86}], "u_by_charge_in_hse06_ev": {"+1": 1.23}, "states_in_hse06": [{"charge": "+3", "unpaired_electrons": 2, "carriers": "some trapped elsewhere in the film", "lowest_of_the_charges_tried_at_fermi_levels": "below 0.19 eV", "formation_energy_in_r2scan_ev": 2.28, "correction_included_in_hse06_ev": 2.22, "bonds_of_the_added_Co": "N at 1.91, N at 1.96, N at 2.13, N at 2.16 Å", "atoms_with_most_spin": [{"atom": "Co113", "spin": 2.56}, {"atom": "N22", "spin": -0.81, "from_the_added_atom_angstrom": 7.6, "bonds": "Si at 1.71, Si at 1.73 Å"}, {"atom": "N37", "spin": 0.13, "from_the_added_atom_angstrom": 1.9, "bonds": "Si at 1.67, Si at 1.71, Co at 1.91 Å"}], "other_minima": [{"uncorrected_energy_over_this_in_hse06_ev": 0.0, "unpaired_electrons": 4}, {"uncorrected_energy_over_this_in_hse06_ev": 0.73, "unpaired_electrons": 2, "carriers": "on or beside the defect"}], "unpaired_electrons_tried_in_either_method": [0, 2, 4], "starts": {"HSE06": 3, "r²SCAN": 36}, "largest_force_ev_per_angstrom": 0.023, "relaxed_positions_of_atoms_that_moved_over_0.15_angstrom": {"N3": [1.97, 9.97, 6.5], "N8": [5.89, 7.8, 3.82], "N17": [4.87, 0.75, 9.92], "N22": [7.0, 2.48, 9.97], "N37": [9.81, 8.51, 7.08], "N45": [7.3, 7.75, 6.37], "N49": [3.47, 7.16, 3.06], "N53": [2.78, 10.64, 8.86], "N54": [5.81, 10.28, 2.66], "Si66": [3.63, 10.23, 10.22], "Si71": [3.73, 1.12, 8.39], "Si80": [2.5, 8.06, 4.18], "Si97": [1.3, 10.28, 8.17], "Si106": [8.57, 8.75, 5.99], "Si112": [4.97, 9.13, 3.54], "Co113": [0.67, 8.71, 5.76]}}, {"charge": "+2", "unpaired_electrons": 3, "carriers": "on or beside the defect", "lowest_of_the_charges_tried_at_fermi_levels": "above 0.19 eV and below 0.87 eV", "formation_energy_in_r2scan_ev": 1.41, "correction_included_in_hse06_ev": 1.21, "bonds_of_the_added_Co": "N at 1.90, N at 1.95, N at 2.13, N at 2.16 Å", "atoms_with_most_spin": [{"atom": "Co113", "spin": 2.56}, {"atom": "N37", "spin": 0.13, "from_the_added_atom_angstrom": 1.9, "bonds": "Si at 1.67, Si at 1.71, Co at 1.90 Å"}], "other_minima": [{"uncorrected_energy_over_this_in_hse06_ev": 0.39, "unpaired_electrons": 1}], "unpaired_electrons_tried_in_either_method": [1, 3], "starts": {"HSE06": 4, "r²SCAN": 36}, "largest_force_ev_per_angstrom": 0.018, "relaxed_positions_of_atoms_that_moved_over_0.15_angstrom": {"N3": [1.97, 9.96, 6.49], "N8": [5.89, 7.81, 3.82], "N37": [9.81, 8.51, 7.08], "N45": [7.3, 7.76, 6.38], "N49": [3.46, 7.14, 3.07], "N53": [2.78, 10.62, 8.85], "N54": [5.82, 10.29, 2.68], "Si66": [3.62, 10.22, 10.23], "Si71": [3.74, 1.11, 8.42], "Si80": [2.51, 8.06, 4.18], "Si97": [1.29, 10.28, 8.16], "Si106": [8.57, 8.76, 5.99], "Si112": [4.99, 9.16, 3.56], "Co113": [0.67, 8.7, 5.76]}}, {"charge": "+1", "unpaired_electrons": 2, "carriers": "on or beside the defect", "lowest_of_the_charges_tried_at_fermi_levels": "above 0.87 eV and below 2.10 eV", "formation_energy_in_r2scan_ev": 1.41, "correction_included_in_hse06_ev": 0.4, "bonds_of_the_added_Co": "N at 1.85, N at 1.86, N at 2.11, Si at 2.29 Å", "atoms_with_most_spin": [{"atom": "Co113", "spin": 2.01}, {"atom": "Si76", "spin": -0.11, "from_the_added_atom_angstrom": 2.3, "bonds": "N at 1.73, N at 1.79, N at 1.80, Co at 2.29 Å"}], "unpaired_electrons_tried_in_either_method": [0, 2, 4], "starts": {"HSE06": 1, "r²SCAN": 18}, "largest_force_ev_per_angstrom": 0.021, "relaxed_positions_of_atoms_that_moved_over_0.15_angstrom": {"N3": [1.98, 9.87, 6.5], "N20": [9.48, 5.53, 6.19], "N21": [2.52, 7.24, 5.6], "N28": [7.09, 5.11, 6.79], "N37": [9.81, 8.44, 7.11], "N45": [7.37, 7.73, 6.4], "N47": [0.96, 8.51, 3.53], "N53": [2.73, 10.65, 8.88], "Si66": [3.6, 10.22, 10.22], "Si76": [0.79, 5.77, 5.93], "Si80": [2.53, 8.2, 4.16], "Si85": [8.62, 4.43, 7.21], "Si97": [1.29, 10.25, 8.14], "Si98": [3.78, 7.07, 6.73], "Si106": [8.67, 8.7, 5.92], "Si110": [7.95, 6.24, 5.77], "Si112": [4.87, 9.04, 3.39], "Co113": [1.01, 8.0, 6.39]}}, {"charge": "0", "unpaired_electrons": 1, "carriers": "on or beside the defect", "lowest_of_the_charges_tried_at_fermi_levels": "above 2.10 eV", "formation_energy_in_r2scan_ev": 2.85, "bonds_of_the_added_Co": "N at 1.84, N at 1.91, N at 2.08, Si at 2.17 Å", "atoms_with_most_spin": [{"atom": "Co113", "spin": 1.13}], "other_minima": [{"uncorrected_energy_over_this_in_hse06_ev": 0.27, "unpaired_electrons": 3, "carriers": "some trapped elsewhere in the film"}], "unpaired_electrons_tried_in_either_method": [1, 3], "starts": {"HSE06": 2, "r²SCAN": 21}, "largest_force_ev_per_angstrom": 0.027, "relaxed_positions_of_atoms_that_moved_over_0.15_angstrom": {"N3": [1.98, 9.85, 6.46], "N16": [9.02, 7.92, 4.37], "N20": [9.44, 5.49, 6.2], "N21": [2.61, 7.27, 5.55], "N28": [7.05, 5.1, 6.82], "N37": [9.91, 8.55, 7.11], "N45": [7.43, 7.73, 6.45], "N47": [0.99, 8.51, 3.43], "N51": [7.49, 6.01, 4.16], "N53": [2.7, 10.6, 8.83], "Si76": [0.75, 5.85, 6.0], "Si80": [2.53, 8.23, 4.16], "Si85": [8.6, 4.4, 7.21], "Si97": [1.24, 10.16, 8.08], "Si98": [3.79, 7.08, 6.72], "Si106": [8.73, 8.7, 5.94], "Si110": [7.94, 6.22, 5.81], "Si112": [4.87, 9.03, 3.38], "Co113": [1.11, 7.97, 6.34]}}]}